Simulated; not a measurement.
{"formula": "AgAu4Sb", "space_group": "Cmmm", "property": "relaxed structure and formation energy", "method": {"name": "r²SCAN", "program": "our DFT code", "known_error": "On alloys and other crystals with few anions or none in our tests, it missed measured formation enthalpies by 0.05 eV per atom and volumes by 1.5% on average. Its competing phases and elements may have used any of our builds. Put on one zero, their energies agreed within 0.13 meV per atom in nine of ten, but about one magnetic run in fifty ended in another state."}, "notes": ["A learned potential took the relaxation's first steps, and DFT finished it. No distortion of lower symmetry was looked for, except any that an order of spins or orbitals brings, so the crystal may be unstable against one.", "The values with spin–orbit coupling rest on a further run, with no atom moved. All the others leave it out. In our tests on six compounds, our DFT code and VASP differed by 0.01 eV per atom on average in the coupling's effect on the formation energy.", "The hull is built from a list of measured and predicted phases of these elements, in the same method. Most of those were relaxed by a learned potential and then loosely by DFT, which in a few left the potential's cell as it was.", "In our tests the cohesive energies of 22 transition metals missed by 0.4 eV per atom on average, and a compound carries its elements' errors in proportion.", "The states at the Fermi level are averaged over about 0.1 eV.", "A label such as Au1 counts that element's sites, in the structure's order.", "The formation energy is relative to fcc Ag, fcc Au and rhombohedral Sb.", "Our list of phases has no other structure of this formula, so none was compared."], "structure": {"cell": {"a": 5.048, "b": 8.946, "c": 5.015}, "sites": [["Ag", "2a", 0, 0, 0], ["Au", "4i", 0, 0.3281, 0], ["Au", "4j", 0, 0.1642, 0.5], ["Sb", "2c", 0.5, 0, 0.5]], "relaxed_in": "r²SCAN", "before_relaxation": {"source": "a calculated one from the Alexandria database", "space_group": "Cmmm", "cell": {"a": 5.118, "b": 8.934, "c": 5.093}, "sites": [["Ag", "2a", 0, 0, 0], ["Au", "4i", 0, 0.3297, 0], ["Au", "4j", 0, 0.1644, 0.5], ["Sb", "2c", 0.5, 0, 0.5]]}}, "values": {"formation_energy_eV_per_atom": 0.051, "energy_above_hull_meV_per_atom": 105, "cohesive_energy_eV_per_atom": 3.13, "band_gap_eV": 0.0, "states_at_fermi_level_per_eV_per_atom": 0.32, "unenhanced_sommerfeld_coefficient_mJ_per_K2_per_mol_of_atoms": 0.75, "density_g_per_cm3": 14.92, "volume_Å3_per_atom": 18.87, "magnetic_order": "none", "formation_energy_with_spin_orbit_eV_per_atom": 0.064, "band_gap_with_spin_orbit_eV": 0.0, "states_at_fermi_level_with_spin_orbit_per_eV_per_atom": 0.33, "dimensions_of_bonding": 3, "is_polar": false, "nearest_neighbours_Å": {"Au–Au": 2.88, "Ag–Au": 2.91, "Au–Sb": 2.92}, "neighbours": {"Ag": "10 Au (4 at 2.91, 2 at 2.93 and 4 at 2.96 Å)", "Au1": "5 Au (2 at 2.88, 2 at 2.90 and 1 at 3.08 Å), 3 Ag (1 at 2.93 and 2 at 2.96 Å) and 2 Sb at 2.94 Å", "Au2": "5 Au (2 at 2.90, 1 at 2.94 and 2 at 2.95 Å), 2 Ag at 2.91 Å and 3 Sb (2 at 2.92 and 1 at 3.00 Å)", "Sb": "10 Au (4 at 2.92, 4 at 2.94 and 2 at 3.00 Å)"}, "shortest_distances_of_other_pairs_Å": {"Ag–Sb": 3.56}, "lowest_mixture_of_other_formulas": [{"formula": "AgAu3", "space_group": "Pm-3m", "share_of_atoms": 0.6, "formation_energy_eV_per_atom": -0.06, "structure_is_from": "the Materials Project"}, {"formula": "AuSb2", "space_group": "Pa-3", "share_of_atoms": 0.25, "formation_energy_eV_per_atom": -0.059, "structure_is_from": "the Materials Project"}, {"formula": "AgAu8", "space_group": "I4/mmm", "share_of_atoms": 0.15, "formation_energy_eV_per_atom": -0.028, "structure_is_from": "Alexandria"}], "energy_above_that_mixture_meV_per_atom": 105}, "notes_on_the_results": {"notes": ["No lower state came from starting with parallel or opposed spins."]}, "run_times": {"relaxation_and_ground_state": ["The learned potential PET-MAD, first guess at the structure, which DFT may not use (6 atoms): 13 s on 4 vCPUs (AMD EPYC).", "Our DFT code, r²SCAN single point, 9 runs: from 9 s (6 atoms, 300 k-points, light settings) to 27 s (12 atoms, 144 k-points, spin-polarised, light settings) on 4 vCPUs (AMD EPYC), summing to 2.3 min.", "Our DFT code, r²SCAN single point, 2 runs (12 atoms, spin-polarised, light settings): 12 s (150 k-points) and 12 s (144 k-points) on 16 vCPUs (AMD EPYC).", "Our DFT code, r²SCAN relaxation (6 atoms, 300 k-points, 10 steps): 27 s on 4 vCPUs (AMD EPYC).", "Our DFT code, r²SCAN relaxation (6 atoms, 800 k-points, 6 steps): 18 s on 16 vCPUs (AMD EPYC).", "Our DFT code, r²SCAN single point with band energies (6 atoms, 448 k-points, bands at 332 k-points): 8 s on 16 vCPUs (AMD EPYC).", "Our DFT code, r²SCAN single point with density of states (6 atoms, 6×6×6 k-mesh, 12×12×12 k-mesh for the density of states): 16 s on 4 vCPUs (AMD EPYC).", "Our DFT code, r²SCAN+SOC single point with density of states (6 atoms, 6×6×6 k-mesh, 12×12×12 k-mesh for the density of states): 22 s on 16 vCPUs (AMD EPYC).", "Together these used 32 vCPU-minutes."]}}